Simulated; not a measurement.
{"material": "amorphous SiO₂/largely crystalline HfO₂ with an oxide layer of 75% Y and 25% Nb", "family": "dipole layers between amorphous silica and largely crystalline hafnia", "design": {"dopant": "Nb", "codopant": "Y", "share": 75}, "added_cations_1e14_per_cm2": {"Nb": 1.81, "Y": 5.44}, "method": "Learned potentials made this structure. NEP89 quenched the two films, and PET-MAD relaxed them, and then, with every mass set to 25 u, melted the middle of the stack at 5000 K, held it at 3200 K for 4.5 ps, cooled it to 1400 K in 9 ps and then to 100 K, and relaxed it. r²SCAN at 500 eV (PAW, Γ point, dipole correction) then relaxed it for up to 12 steps, towards 0.12 eV/Å. Atoms tagged 0 stayed where the potentials put them, and those tagged 2 moved as one body. The undoped stacks' and crystalline oxides' values were calculated beforehand in the DFT code, with the same PAW files. A threshold shift is the vacuum step of a blank, which is the same stack with a layer of HfO₂, less this stack's.", "check_against_measurements": "This method missed its check: for six elements, differences between mean shifts were 0.32 V off, where 0.25 was allowed and predicting no change gives 0.44. That supports a large change's direction, and not its size. The other quantities are unchecked. No measured shift was compared for Nb. Measured with Y alone, in other stacks: −0.14 V for 0.1 nm of its oxide, and −0.22 V for 0.7 nm (Zheng et al., IEEE Transactions on Electron Devices, 2022).", "limits": "There is no silicon channel, gate metal or fixed charge, and the layer was put at the interface by hand. The potentials have no explicit long-range electrostatics. PET-MAD's energies favour large dipoles more than r²SCAN's do, so it probably exaggerates differences between layers. The slab's free faces can set its gap. The melt's height is fixed by an assumed volume for each oxide, which the added thickness mostly repeats.", "note": "This is one small glass. Its step scatters from glass to glass by 0.6 to 1.2 V, depending on the layer, so only the mean of many is a prediction. A state's shares are as the DFT code divides it among the atoms, and another division would give other shares.", "zero_of_the_shifts": "The blank only adds HfO₂ to HfO₂, which should shift nothing, yet its vacuum step lies 0.26 ± 0.05 V from that of the stack with no layer, for an unknown cause. So the zero of these shifts is unsure by about that much, and those from the blank were mostly more negative than the measured ones.", "threshold_shift_of_all_cells_V": {"mean": -0.374, "standard_error": 0.071, "cells": 128, "mean_from_the_stack_with_no_layer": -0.109}, "r2SCAN": {"vacuum_step_hafnia_less_silica_eV": -1.9, "slab_gap_eV": 4.191, "highest_filled_state_shares": {"Si": 0.0, "O": 0.95, "Hf": 0.04, "Nb": 0.01, "Y": 0.01}, "lowest_empty_state_shares": {"Si": 0.01, "O": 0.33, "Hf": 0.04, "Nb": 0.6, "Y": 0.01}, "threshold_shift_V": 0.392, "largest_force_left_eV_per_angstrom": 0.102, "dopants": {"Nb": {"effective_coordination_number": 4.1, "oxygen_bond_angstrom": 1.866, "share_of_its_oxygens_on_Si": 0.33, "share_of_its_oxygens_on_Hf": 0.44}, "Y": {"effective_coordination_number": 5.5, "oxygen_bond_angstrom": 2.269, "share_of_its_oxygens_on_Si": 0.46, "share_of_its_oxygens_on_Hf": 0.5}}, "Si_O_Si_bridges": 41, "oxygens_on_one_Si": 14, "O_O_bonds": 0}, "structure_from_the_learned_potentials": {"cell_angstrom": [10.5, 10.5, 30.0], "elements": "Si O O O O O O Si O Si O O Si O Si Si O O O O O O O Si O Si Si Si O Si O O Si O Si O O O Si Si O O O O O O Si Si O O O O O O Si Si O O O O O Si Si O O O O Si O Si O Si O Hf Hf O Hf Hf Hf O O Hf Hf O O Hf Hf O Hf O O O O O O O Hf O Hf Hf O O O Hf O O O O O O Hf O O Hf O O O Hf O O O Hf O O O Hf O Hf O O O O O O O Hf Hf O Hf Hf O O O O Nb O O O Y Y O O Nb O O Y O O O O O O O Y Y Y", "tags": "0001010101010001011001101010100111000001011010011110001100101100101111101222212122212212112121222111122122112211111112222221122111212121122121111111111111111111111111", "positions_angstrom": [[4.192, 7.309, 6.585], [10.113, 2.678, 7.261], [5.676, 0.878, 5.463], [4.724, 5.03, 12.4], [7.445, 2.252, 6.969], [3.577, 8.201, 13.033], [2.158, 2.069, 6.74], [4.966, 8.465, 12.342], [2.629, 6.923, 6.358], [1.949, 2.096, 12.875], [1.363, 6.406, 8.686], [2.517, 5.683, 10.993], [7.486, 5.762, 8.92], [6.693, 7.176, 8.807], [5.198, 10.013, 6.282], [8.617, 0.226, 10.143], [8.448, 8.192, 6.719], [7.799, 5.4, 10.469], [9.09, 7.348, 11.912], [10.499, 6.681, 6.318], [5.989, 3.708, 5.596], [3.824, 3.415, 10.419], [0.93, 7.842, 10.868], [3.377, 1.341, 7.536], [9.835, 9.971, 10.979], [1.363, 6.176, 7.058], [0.672, 10.178, 14.147], [5.959, 2.256, 6.346], [5.546, 9.95, 12.702], [1.162, 3.162, 7.422], [6.44, 9.789, 7.304], [8.971, 4.783, 12.781], [1.21, 6.34, 10.288], [7.982, 9.515, 13.518], [8.837, 1.728, 7.566], [5.156, 6.067, 6.226], [8.263, 9.516, 9.122], [6.666, 4.734, 7.966], [5.213, 7.354, 9.424], [0.172, 6.019, 16.399], [4.788, 8.552, 5.679], [6.81, 5.294, 14.361], [4.869, 5.83, 9.923], [4.737, 2.256, 7.446], [7.529, 0.549, 11.296], [1.644, 3.34, 8.977], [6.424, 5.077, 6.372], [7.074, 0.084, 12.793], [1.966, 9.8, 15.028], [9.557, 6.2, 15.211], [3.473, 1.505, 13.072], [8.926, 6.031, 8.236], [8.643, 1.626, 9.174], [3.774, 10.405, 6.952], [5.431, 5.819, 13.634], [9.062, 5.7, 11.49], [4.245, 7.67, 8.183], [7.83, 5.786, 5.871], [5.078, 8.32, 10.71], [1.404, 4.589, 6.735], [4.211, 6.858, 20.609], [10.235, 8.555, 11.711], [8.938, 6.659, 6.726], [8.978, 0.225, 6.954], [1.756, 3.394, 13.782], [2.813, 1.052, 9.033], [10.436, 5.434, 10.678], [2.562, 2.451, 9.956], [1.721, 2.176, 11.275], [3.969, 4.965, 10.941], [5.995, 7.317, 13.085], [8.029, 9.513, 7.512], [3.152, 1.561, 19.099], [9.459, 1.527, 24.11], [4.211, 9.36, 23.009], [0.712, 7.921, 24.533], [5.96, 1.525, 24.11], [0.681, 3.004, 18.42], [9.459, 6.776, 24.109], [4.253, 9.873, 20.773], [2.461, 8.244, 22.716], [7.709, 9.363, 23.012], [2.46, 6.773, 24.106], [2.425, 7.028, 18.819], [0.707, 5.481, 24.476], [0.71, 4.11, 23.007], [9.429, 5.402, 20.44], [7.705, 5.483, 24.482], [2.302, 0.385, 20.435], [0.676, 9.55, 20.843], [7.711, 2.675, 24.536], [1.638, 2.191, 16.883], [5.96, 2.996, 22.721], [4.091, 4.028, 17.198], [7.711, 7.924, 24.537], [4.209, 7.922, 24.535], [7.708, 4.113, 23.01], [2.212, 4.181, 18.961], [7.435, 7.967, 18.19], [6.149, 0.258, 20.321], [7.896, 6.725, 19.785], [2.46, 2.993, 22.715], [4.208, 2.672, 24.535], [4.166, 8.238, 18.996], [7.705, 0.234, 24.485], [9.448, 0.274, 22.525], [4.714, 3.387, 14.779], [9.237, 9.311, 18.88], [0.712, 2.672, 24.534], [2.456, 0.269, 22.524], [2.337, 5.677, 20.375], [1.673, 6.283, 15.808], [6.129, 4.358, 18.832], [4.238, 3.244, 18.969], [0.674, 9.641, 17.312], [7.645, 4.414, 20.934], [7.94, 1.536, 20.187], [0.71, 9.36, 23.008], [9.459, 8.248, 22.721], [5.955, 0.273, 22.525], [0.707, 0.231, 24.477], [4.21, 4.111, 23.008], [2.457, 5.519, 22.523], [7.708, 9.608, 20.965], [8.084, 9.224, 16.546], [5.96, 6.773, 24.109], [5.954, 5.522, 22.523], [5.997, 5.744, 20.327], [0.556, 1.473, 19.869], [2.437, 9.53, 19.009], [4.21, 0.23, 24.48], [0.463, 6.812, 20.404], [5.961, 8.246, 22.721], [4.225, 4.303, 20.746], [9.448, 5.523, 22.524], [7.643, 2.946, 18.624], [9.397, 0.209, 20.403], [9.46, 2.997, 22.721], [2.46, 1.524, 24.108], [0.753, 8.222, 18.964], [4.21, 5.48, 24.479], [10.269, 6.93, 17.682], [5.787, 1.836, 19.037], [0.686, 4.364, 20.955], [9.496, 10.366, 16.951], [9.967, 0.161, 15.159], [5.634, 6.853, 18.526], [0.867, 0.968, 13.244], [3.078, 7.848, 15.126], [8.754, 4.177, 14.8], [7.204, 6.908, 16.534], [4.497, 0.79, 15.766], [4.924, 1.696, 14.261], [9.396, 3.978, 18.964], [6.058, 9.365, 18.855], [2.48, 4.079, 15.684], [9.173, 1.529, 17.788], [0.239, 8.892, 13.237], [3.841, 8.66, 17.007], [6.775, 1.452, 13.671], [0.213, 4.376, 16.623], [4.426, 6.046, 14.906], [7.527, 3.572, 16.67], [7.956, 7.648, 14.576], [5.891, 5.123, 16.583], [2.743, 0.205, 16.985]]}, "structure_after_r2SCAN": {"cell_angstrom": [10.5, 10.5, 30.0], "elements": "Si O O O O O O Si O Si O O Si O Si Si O O O O O O O Si O Si Si Si O Si O O Si O Si O O O Si Si O O O O O O Si Si O O O O O O Si Si O O O O O Si Si O O O O Si O Si O Si O Hf Hf O Hf Hf Hf O O Hf Hf O O Hf Hf O Hf O O O O O O O Hf O Hf Hf O O O Hf O O O O O O Hf O O Hf O O O Hf O O O Hf O O O Hf O Hf O O O O O O O Hf Hf O Hf Hf O O O O Nb O O O Y Y O O Nb O O Y O O O O O O O Y Y Y", "tags": "0001010101010001011001101010100111000001011010011110001100101100101111101222212122212212112121222111122122112211111112222221122111212121122121111111111111111111111111", "positions_angstrom": [[4.192, 7.309, 6.585], [10.113, 2.678, 7.261], [5.676, 0.878, 5.463], [4.607, 4.997, 12.326], [7.445, 2.252, 6.969], [3.382, 8.26, 12.872], [2.158, 2.069, 6.74], [4.808, 8.527, 12.266], [2.629, 6.923, 6.358], [1.772, 2.021, 12.781], [1.363, 6.406, 8.686], [2.443, 5.668, 10.974], [7.486, 5.762, 8.92], [6.693, 7.176, 8.807], [5.198, 10.013, 6.282], [8.55, 0.238, 10.145], [8.448, 8.192, 6.719], [7.734, 5.345, 10.449], [8.97, 7.255, 11.894], [10.499, 6.681, 6.318], [5.989, 3.708, 5.596], [3.791, 3.394, 10.395], [0.799, 7.803, 10.847], [3.377, 1.341, 7.536], [9.71, 9.938, 11.024], [1.363, 6.176, 7.058], [0.435, 10.176, 14.025], [5.959, 2.256, 6.346], [5.383, 10.007, 12.656], [1.162, 3.162, 7.422], [6.44, 9.789, 7.304], [8.856, 4.637, 12.698], [1.131, 6.31, 10.272], [7.827, 9.492, 13.367], [8.837, 1.728, 7.566], [5.156, 6.067, 6.226], [8.263, 9.516, 9.122], [6.666, 4.734, 7.966], [5.213, 7.354, 9.424], [-0.149, 5.966, 16.192], [4.788, 8.552, 5.679], [6.583, 5.295, 14.238], [4.819, 5.84, 9.9], [4.737, 2.256, 7.446], [7.404, 0.589, 11.234], [1.644, 3.34, 8.977], [6.424, 5.077, 6.372], [6.926, 0.118, 12.722], [1.747, 9.844, 14.887], [9.248, 6.159, 15.018], [3.262, 1.393, 13.07], [8.926, 6.031, 8.236], [8.643, 1.626, 9.174], [3.774, 10.405, 6.952], [5.224, 5.849, 13.532], [8.992, 5.612, 11.462], [4.245, 7.67, 8.183], [7.83, 5.786, 5.871], [5.048, 8.37, 10.659], [1.404, 4.589, 6.735], [3.839, 6.814, 20.379], [10.086, 8.487, 11.684], [8.938, 6.659, 6.726], [8.978, 0.225, 6.954], [1.55, 3.343, 13.631], [2.813, 1.052, 9.033], [10.374, 5.378, 10.656], [2.543, 2.429, 9.934], [1.637, 2.112, 11.188], [3.891, 4.954, 10.869], [5.788, 7.354, 13.017], [8.029, 9.513, 7.512], [2.815, 1.524, 18.919], [9.07, 1.512, 23.867], [3.822, 9.346, 22.766], [0.323, 7.906, 24.291], [5.57, 1.51, 23.868], [0.294, 2.947, 18.191], [9.07, 6.762, 23.866], [3.879, 9.821, 20.561], [2.072, 8.229, 22.474], [7.319, 9.348, 22.77], [2.071, 6.758, 23.863], [2.063, 6.98, 18.594], [0.317, 5.466, 24.233], [0.321, 4.095, 22.765], [9.058, 5.383, 20.197], [7.316, 5.468, 24.24], [1.928, 0.34, 20.203], [0.295, 9.507, 20.608], [7.322, 2.66, 24.294], [1.315, 2.147, 16.693], [5.571, 2.981, 22.478], [3.753, 4.037, 17.011], [7.322, 7.91, 24.294], [3.82, 7.907, 24.292], [7.319, 4.098, 22.768], [1.832, 4.128, 18.733], [7.078, 7.973, 17.994], [5.765, 0.23, 20.084], [7.529, 6.706, 19.579], [2.071, 2.978, 22.473], [3.818, 2.657, 24.292], [3.802, 8.191, 18.776], [7.316, 0.219, 24.242], [9.059, 0.259, 22.283], [4.493, 3.358, 14.66], [8.873, 9.267, 18.649], [0.323, 2.657, 24.291], [2.066, 0.254, 22.281], [1.956, 5.629, 20.134], [1.353, 6.231, 15.615], [5.759, 4.339, 18.624], [3.872, 3.22, 18.754], [0.333, 9.572, 17.095], [7.274, 4.376, 20.69], [7.569, 1.488, 19.96], [0.321, 9.345, 22.766], [9.069, 8.233, 22.478], [5.566, 0.258, 22.282], [0.317, 0.216, 24.235], [3.82, 4.096, 22.765], [2.067, 5.504, 22.281], [7.322, 9.571, 20.718], [7.745, 9.223, 16.326], [5.571, 6.759, 23.867], [5.565, 5.507, 22.28], [5.638, 5.728, 20.097], [0.192, 1.413, 19.632], [2.083, 9.49, 18.788], [3.821, 0.216, 24.238], [0.1, 6.772, 20.177], [5.572, 8.232, 22.479], [3.839, 4.264, 20.526], [9.058, 5.508, 22.281], [7.273, 2.932, 18.443], [9.021, 0.169, 20.167], [9.07, 2.983, 22.478], [2.071, 1.509, 23.865], [0.406, 8.182, 18.733], [3.82, 5.465, 24.236], [9.94, 6.864, 17.478], [5.422, 1.825, 18.837], [0.299, 4.323, 20.718], [9.165, 10.338, 16.756], [9.704, 0.162, 14.994], [5.288, 6.837, 18.316], [0.623, 0.934, 13.081], [2.738, 7.812, 14.901], [8.448, 4.092, 14.676], [6.926, 6.876, 16.384], [4.309, 0.806, 15.746], [4.744, 1.656, 14.21], [9.03, 3.968, 18.732], [5.667, 9.364, 18.613], [2.153, 4.041, 15.528], [8.852, 1.508, 17.594], [0.077, 8.802, 13.221], [3.488, 8.597, 16.792], [6.632, 1.46, 13.643], [-0.138, 4.32, 16.404], [4.175, 6.071, 14.76], [7.173, 3.51, 16.502], [7.705, 7.629, 14.433], [5.575, 5.107, 16.409], [2.466, 0.177, 16.808]]}, "run_times": ["melt and quench of 2 cells with the learned potential PET-MAD, 64 runs (166 atoms): 2,129 to 5,341 s each on 4 vCPUs (AMD EPYC, Intel Xeon).", "r²SCAN relaxation, 128 runs (166 atoms): 112 to 781 s each on 16 vCPUs (AMD EPYC, Intel Xeon).", "HSE06 single point, 4 runs (166 atoms): 390 to 720 s each on 16 vCPUs (AMD EPYC, Intel Xeon)."]}